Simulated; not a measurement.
{"formula": "In2Te3", "space_group": "I4_1md", "property": "point defect", "of": {"defect": "Zr on In's site"}, "method": {"name": "r²SCAN+rVV10 supercell at one k-point, searched from several starting structures in PBEsol, corrected for its size, and set against HSE06's band edges", "program": "VASP 6.6.1, with our DFT code for the band edges and the permittivity, and pydefect 0.10.1 for the correction"}, "notes": ["Charges from +1 to −3 were calculated, in a supercell of 50 atoms whose images lie 12.4 Å apart. There, at one mean-value k-point, away from Γ, VASP relaxed 18 defect structures with PBEsol, and then, with r²SCAN+rVV10, the best at each charge that the defect held. A relaxation stops, often at its first step in the second functional, once it is predicted to gain under 4 meV more in the first or 8 meV in the second, and that gain is counted. One that runs out of steps may have up to 50 meV left. The size correction (after Kumagai and Oba) uses a static permittivity of 8.1 to 9.8 by axis.", "Only the nearest neighbours are listed, so longer bonds may be left out.", "The remaining notes are on the crystal's structure and ground state.", "The gap in r²SCAN+rVV10 is typically 20 to 30% too narrow, by our tests.", "With spin–orbit coupling a gap in r²SCAN+rVV10 is usually too narrow, so it needn't be nearer the real one than the gap without."], "caution": "Some of these results are doubtful; see the notes after them.", "values": {"stable_charges": null, "transition_levels": null, "formation_energy_with_fermi_level_at_valence_band_top_eV": null, "formation_energy_with_fermi_level_in_mid_gap_eV": null}, "structure": {"cell": {"a": 8.071, "c": 12.424}, "sites": [["In", "8b", 0, 0.2342, 0], ["Te", "4a", 0, 0, 0.6119], ["Te", "8b", 0, 0.2385, 0.2251]], "relaxed_in": "r²SCAN+rVV10", "starting_structure": "a calculated one from the Alexandria database"}, "ground_state": {"method": "r²SCAN+rVV10", "program": "our DFT code", "energy_above_hull_meV_per_atom": 39, "magnetic_order": "none"}, "notes_on_the_results": {"notes": ["The band edges are HSE06's, by our DFT code, 1.9 eV apart. Aligned by the mean electrostatic potential, HSE06's valence-band top lies 0.21 eV below r²SCAN+rVV10's, and its conduction-band bottom 0.22 eV above r²SCAN+rVV10's, whose gap is 1.48 eV with the supercell's settings. These values leave out spin–orbit coupling, which narrows the ground state's gap by 0.21 eV. Unless it is said below, a deep level stays put while those edges move, so its depth changes by that edge's shift.", "The defect's levels aren't settled, since at a charge of −3 the whole cell rearranged. Started from the same rearrangement, the perfect supercell gains nothing that matters in PBEsol, so the rearrangement is the defect's own, and reaches too far for this cell.", "The study goes on without counting those runs of the defect, so none of the numbers below is settled. That leaves no calculated state at a charge of −3, though one there may be stable. It may lie far lower, so any formation energy below may be far too high, and any charge beyond those that were calculated is a guess. As the Fermi level rises through the gap, the defect's charge goes from +1 to −1. (+1/−1) lies 1.13 eV above the valence-band top and 0.79 eV below the conduction-band bottom. It takes more than one electron at once (negative U), and there the charge 0 lies 0.11 eV higher. A missing state could only deepen the donor level.", "At a charge of +1, it has 4 Te at 2.76 to 2.80 Å, where In had 4 Te at 2.75 to 2.85 Å. At a charge of −1, it has 4 Te at 2.74 to 2.89 Å and 1 In at 3.07 Å, where In had 4 Te at 2.75 to 2.85 Å, and lies 0.7 Å off the site, and one In atom has moved 0.8 Å towards the defect's site.", "Formation energy, not settled: 2.00 eV with the Fermi level in mid-gap (1.04 eV at the valence-band top and 1.38 eV at the conduction-band bottom), under the conditions of growth that favour the defect most, with chemical potentials, counted from the elements at 0 K, of −3.20 eV for Zr and −0.96 eV for In, in equilibrium with solid In₇Te₁₀ from the Materials Project, solid In₂Te₅ (structure by analogy) and solid ZrTe₅ from the Materials Project. These energies put the crystal 33 meV per atom above its competing phases of other formulas, so it is taken as level with them, which narrows the chemical potentials' range or fixes them.", "At a charge of −1 the defect can capture a hole from the valence-band top, which frees 1.01 eV. Its luminescence isn't settled, since its levels aren't, so these numbers are only for information. The atoms then move, by 7.2 amu^½ Å in mass-weighted distance, and give 0.42 eV to phonons, so the emission peaks at 0.59 eV. Of that relaxation, 0.06 eV is the correction for the cell's size, mostly for the ions' polarisation beyond it. The motion and its forces are only those within the cell. By the forces that set off that motion, the phonons' mean energy is 13 meV, and so the Huang–Rhys factor is 33. That makes the band 0.17 eV wide at half its height in the cold, and 0.35 eV at 300 K. The two states' parabolas cross 0.21 eV up, which is the classical barrier to capture without light. Any error in HSE06's gap passes into these energies. This capture is at the level (0/−1), 1.01 eV above the valence-band top and 0.90 eV below the conduction-band bottom. That isn't among the levels above, since the state at a charge of 0 misses being stable by 0.11 eV where it comes nearest. In that state, with one unpaired electron and 71% of the atoms' spin on one Zr, one In and two Te, it has 4 Te at 2.77 to 2.84 Å and 1 In at 3.35 Å, where In had 4 Te at 2.75 to 2.85 Å, and lies 0.5 Å off the site.", "At a charge of −1 and −3 at least one starting structure didn't settle, or rearranged the whole cell, and is left out. Where Zr has a partly filled d or f shell, its levels are less sure, since r²SCAN misplaces such a shell.", "These further numbers aren't settled. A state at a charge of −3 isn't counted, since the whole cell rearranged. If it is counted, then by r²SCAN+rVV10's own states, at +1, 0, −1, −2 and −3, (−1/−3) lies 0.23 eV below the conduction-band bottom.", "The remaining notes are on the crystal's structure and ground state.", "The crystal lies 39 meV per atom above another structure of this formula, one from our own calculations in space group Cc."], "on_the_method": {"known_error": "Twenty donors' levels were 0.15 eV from measured ones on average, but the seven deeper than 0.1 eV were 0.4 off and the worst 1.4; formation energies were 0.5 eV off for Schottky and Frenkel pairs, nearly all in halides, and a like calculation of neutral oxygen vacancies was 0.8 eV off."}}, "run_times": {"this_property": ["Our DFT code, r²SCAN single point, 2 runs (10 atoms): 11 s (3×3×3 k-mesh) and 19 s (5×5×5 k-mesh) on 4 vCPUs (AMD EPYC).", "Our DFT code, r²SCAN single point with band energies, 2 runs (10 atoms, 3×3×3 k-mesh): 14 s (bands at 8 k-points) and 30 s (bands at 37 k-points) on 4 vCPUs (AMD EPYC).", "Our DFT code, HSE06 single point with band energies (10 atoms, 3×3×3 k-mesh, bands at 1 k-point): 50 s on 16 vCPUs (AMD EPYC).", "Our DFT code, r²SCAN single point with band energies (10 atoms, 75 k-points, bands at 4 k-points): 13 s on 4 vCPUs (AMD EPYC).", "Our DFT code, r²SCAN DFPT Γ-point phonons, permittivity and Born charges with their ground state (10 atoms, 75 k-points, further k-points of its own for the field's response): 72 s on 16 vCPUs (AMD EPYC).", "pydefect, finite-size charge corrections, 28 runs: 2 to 4 s each on 4 vCPUs, summing to 75 s.", "Its runs, timed or not, include those on the perfect crystal, and any on an element, but not those behind its hull of competing phases."]}}